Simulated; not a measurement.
{"formula": "YAgCuTe3", "space_group": "P2_1/m", "property": "optical response and colour of a metal", "method": {"name": "r²SCAN+rVV10", "program": "dft", "known_error": "In our tests on 21 metals, its reflectance near 633 nm missed the measured one by 4 percentage points in the median, but by 19 to 28 in copper, TiN and AuAl₂, and in an earlier test by 38 in VN."}, "notes": ["The spectrum is that of independent particles, without local fields or spin–orbit coupling. The free electrons' damping isn't calculated, but taken as 0.1 eV. The transitions between bands are smeared by 0.1 eV, and their lifetimes, which would smooth peaks and dips, are left out.", "A reflectance is a flat surface's at normal incidence, and the colour is that of its mirror reflection in daylight. They and ε are means over polarisations. The film is free-standing and has that mean ε, and the sunlight is AM1.5G. The sphere is far smaller than the wavelength, and a value for a range is a mean over photon energy.", "The lowest plasmon is taken as the first energy at which ε₁ rises through zero with an ε₂ under 2, or under 5 if that zero is sharp. The strongest peak of energy loss can lie far higher. Over 8 eV ε₁ often grazes zero, so the plasmon can be many eV wide, and another zero could have counted. Its energy hasn't been tested against measurement."], "structure": {"cell": {"a": 8.565, "b": 4.166, "c": 8.891, "beta": 97.33}, "sites": [["Ag", "2e", 0.1459, 0.25, 0.1546], ["Y", "2e", 0.6576, 0.25, 0.2372], ["Cu", "2e", 0.5626, 0.25, 0.568], ["Te", "2e", 0.094, 0.25, 0.8339], ["Te", "2e", 0.2571, 0.25, 0.4863], ["Te", "2e", 0.6007, 0.25, 0.8643]], "relaxed_in": "r²SCAN+rVV10", "starting_structure": "a calculated one from the Alexandria database"}, "values": {"unscreened_plasma_energy_of_free_electrons_eV": 2.29, "least_unscreened_plasma_energy_over_polarisations_eV": 1.32, "polarisation_of_plasmon_and_onset": "in the direction in which the crystal conducts best", "lowest_plasmon_eV": 15.33, "interband_onset_eV": null, "reflectance_percent": {"450 nm": 34, "550 nm": 31, "633 nm": 31, "650 nm": 31}, "permittivity_at_633_nm": {"ε1": 8.4, "ε2": 6.0}, "interband_ε2": {"0.5 eV": 30, "0.75 eV": 12, "1 eV": 8.7, "1.25 eV": 4.7, "1.5 eV": 3.6, "2 eV": 6.0, "3 eV": 9.3, "5 eV": 8.3}, "colour_CIELAB": {"L*": 63, "a*": 1, "b*": -4, "C*": 4}, "sunlight_absorbed_by_an_opaque_piece_percent": 64, "daylight_through_a_10_nm_film_percent": 52, "width_of_hyperbolic_range_eV": 0.0, "absorption_of_a_small_sphere_in_water_um2_per_um3": {"400 to 700 nm": 8.6, "700 to 1350 nm": 7.4}, "mean_interband_ε2_from_800_to_2500_nm": 10}, "ground_state": {"method": "r²SCAN+rVV10", "program": "dft", "energy_above_hull_meV_per_atom": 101, "magnetic_order": "none"}, "notes_on_the_results": {"notes": ["The free electrons' plasma energy is 2.29 eV (2.7 at 27° from c, 2.5 along b and 1.3 at 34° from a). The plasmon is given for light polarised in the direction in which the crystal conducts best. That polarisation's ε₁ first rises through zero at 1.51 eV, but with an ε₂ of 5.4 that is too damped to count as a plasmon. The lowest zero that is sharp, or has little loss, is the plasmon at 15.33 eV.", "Up to 8 eV, the mean ε₂ of the transitions between bands has a local peak of 14 at 3.9 eV. For light polarised in the direction in which the crystal conducts best, the ε₂ of the transitions between bands is already over 1 at 0.3 eV, the lowest energy that is looked at, so no onset is given. A clear window, in which it stays under 1 just above the plasmon, is looked for only where the plasmon lies under 5 eV.", "At 633 nm, depending on the polarisation, the reflectance runs from 29 to 33%, a contrast of 4 points.", "Between 0.5 and 5 eV, a small sphere of it in water absorbs with its most prominent peak at 1.44 eV, where its cross-section for each volume is 9.9 μm² per μm³ and ε is −1.7 + 6.1i for the polarisation that absorbs most. By 5 eV that cross-section has risen further, to 61. The sphere's plasmon needs ε₁ near −3.5 and a small ε₂.", "From 0.37 eV to 1.51 eV, ε₁ is negative for one polarisation and positive for another, and that is the widest of several such stretches. But to count as hyperbolic it has to be larger in size than ε₂ in both, and no such range is 0.05 eV wide. Within that stretch it comes nearest at 1.08 eV, where ε is −12 + 13i at 21° from c and 6.2 + 4.0i at 28° from a."]}, "run_times": {"this_property": ["r²SCAN+rVV10 single point with independent-particle optics (12 atoms, 192 k-points, 96-point k-mesh for the optics, 195 bands, k·p interpolation between the k-points): 72 s on 16 vCPUs (Intel Xeon)."]}}